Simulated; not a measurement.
{"property": "migration barrier of a dopant or an impurity", "host": "WSe2", "host_structure": "bulk 2H", "guest": "Zn", "defect": "interstitial Zn", "charge": 0, "unpaired_electrons": 0, "choice_of_charge": "A rough first look in r²SCAN tried the charges +2 and 0. This one was taken as the lowest of those over part of the gap. It needn't be the stable one at a given Fermi level.", "definition": "The highest point of the lowest path that was found on which the guest can travel without end in at least one direction, counted from the defect's lowest form (a form is a relaxed local minimum), at a fixed charge and spin. As for diffusion in equilibrium, the path needn't pass through that form, though a guest that starts there has to get out of it first. The guest may take a host atom's site while that atom stays beside it (within 3.3 Å for the lowest form, unless the path has a lower one, and about 4.7 Å on the way, or 0.3 Å more in the larger cell). It leaves out the energy to form the defect, and any trapping at others.", "method": "Plane-wave PAW DFT in our DFT code, on the host's measured lattice (Schutte et al., 1987, doi:10.1016/0022-4596(87)90057-0), with the supercell fixed and all atoms free, but for one far atom in each layer, whose two coordinates along the layer were fixed to keep the layers in register. Forms were relaxed from many starts and joined by climbing-image elastic bands, in r²SCAN at 420 eV, in 72 sites with one mean-value k-point. The search then went on from its low forms and hops in 192 sites with one mean-value k-point. In all it took 67 relaxations and 35 bands in r²SCAN. r²SCAN's barrier is from single points on the deciding structures, at 520 eV with 2×2×2 k-points. HSE06's adds to each of those the change from r²SCAN to HSE06 in the 72-site cell, where both relaxed the forms and the bands. HSE06 had no search of its own. The barrier has no spin polarisation. Single points at 420 eV, with the searches' k-points, then tested the lowest form and the highest saddle against r²SCAN's triplet and, if that lay under 2.5 eV above, against a start with opposite spins. Warnings about magnetism can come from those. There is no zero-point, thermal, spin–orbit or added dispersion term.", "known_errors": "Against measured barriers of interstitials, r²SCAN missed 13 in covalent semiconductors, mostly silicon, by 0.11 eV on average (at worst 0.75 too low); 5 of H, Li and He in TiO₂, SnO₂ and In₂O₃ by 0.42 eV on average (at worst 1.15 too low); and 10 loosely measured ones, most in nitrides, by 0.43 eV on average (at worst 1.15 too low). HSE06 did about as well. None was of a halogen or in HfO₂, ZrO₂ or Al₂O₃, and a measured barrier can include trapping or be along a harder direction. The search can miss a lower form or path. A second one, with other random starts and twice the effort, moved 3 of 97 barriers by over 0.1 eV. VASP, on the same structures, came within 0.02 eV of 18 r²SCAN barriers of closed-shell defects in hosts with a gap, on average, and 0.11 at worst.", "migration_barrier_eV": {"r2SCAN": 1.1, "HSE06": 1.1}, "r2SCAN_barrier_is_for_travel": "within the (0 0 1) plane", "directions": {"about": "These are r²SCAN's as relaxed, and those by extent count from form A. Directions and planes are in the conventional cell, and stand for their equivalents, which together may span more dimensions than one path does. All but the lowest had a lighter search, and so are upper bounds.", "r2SCAN_barriers_by_extent_of_travel_eV": {"within the (0 0 1) plane": 1.12, "in all three dimensions": 3.77}}, "path": {"about": "Structures and energies here are r²SCAN's as relaxed, before the final single points, and energies count from form A. A letter stands for all of a form's copies by symmetry, and a hop may be taken either way. Up to five of the lowest forms are listed, with those on the path. Other atoms than those named may lie well off their sites.", "forms": {"A": {"r2SCAN_energy_eV": 0.0, "is": "Zn between the sites. Nearest to the guest are 6 Se at 2.55 Å."}, "B": {"r2SCAN_energy_eV": 1.08, "is": "Zn between the sites. Nearest to the guest are 4 Se at 2.29 to 2.39 Å."}, "C": {"r2SCAN_energy_eV": 1.43, "is": "Zn between the sites. Nearest to the guest are 4 Se at 2.28 to 2.39 Å and 1 W at 2.75 Å."}}, "hops": [{"hop": 1, "between": ["A", "B"], "largest_moves": "Zn by 1.9 Å", "r2SCAN_energies_along_it_eV": [0.0, 0.16, 0.77, 1.12, 1.11], "is_the_highest": true}], "a_sequence_of_hops_that_repeats": [1, 1], "at_the_highest_saddle": "Nearest to the guest are 3 Se at 2.28 to 2.34 Å and 1 Se at 2.61 Å."}, "r2SCAN_as_relaxed_by_sites_in_the_supercell_eV": {"72": 1.18, "192": 1.12, "72, for the larger cell's form and saddle": 1.18}, "structures": {"about": "The cells are the host's measured ones. The atoms are those within 4.5 Å of the guest, in Å from it, as r²SCAN relaxed them. The saddle needn't lie beside the lowest form.", "space_group": "P6_3/mmc (194)", "conventional_cell_ang": [[3.282, 0.0, 0.0], [-1.641, 2.842, 0.0], [0.0, 0.0, 12.96]], "supercell_ang": [[13.128, 0.0, 0.0], [-6.564, 11.369, 0.0], [0.0, 0.0, 25.92]], "lowest_form": ["Zn 0.00 0.00 0.00", "Se 1.67 0.96 -1.67", "Se -1.67 -0.96 1.67", "Se 0.00 1.92 1.67", "Se -1.67 0.96 -1.67", "Se 0.00 -1.92 -1.67", "Se 1.67 -0.96 1.67", "W 1.65 0.95 3.32", "W -1.65 0.95 3.32", "W -1.65 -0.95 -3.32", "W 0.00 1.90 -3.32", "W 1.65 -0.95 -3.32", "W 0.00 -1.90 3.32", "Se -3.28 1.89 1.63", "Se 0.00 3.79 -1.63", "Se -3.28 -1.89 -1.63", "Se 3.28 1.89 1.63", "Se 3.28 -1.89 -1.63", "Se 0.00 -3.79 1.63"], "highest_saddle": ["Zn 0.00 0.00 0.00", "Se -0.39 0.25 -2.23", "Se -0.30 -1.83 1.42", "Se 1.44 1.19 1.42", "Se -1.94 1.13 1.33", "W -0.28 0.17 3.06", "Se 1.27 -2.60 -1.96", "Se 2.90 0.22 -1.96", "Se 2.97 -1.71 1.35", "Se -1.97 -2.61 -1.97", "Se 1.29 3.04 -1.97", "W -0.35 -1.71 -3.70", "W 1.32 1.18 -3.71", "Se -3.62 0.22 -1.98", "Se -1.99 3.05 -1.98", "Se -3.59 -1.73 1.34", "Se -0.29 3.99 1.33", "W 1.37 -2.68 3.05", "W 3.01 0.16 3.05", "W -2.06 1.20 -3.74"]}, "warnings_in_any_run_including_those_set_aside": {"cutoff_below_recommended": "The cutoff of 420 eV is below the recommended 500 eV.", "changed_orbitals": "An atom's p, d or f electrons moved to other orbitals or atoms between two SCF runs.", "neb_end_point": "The last end point has a residual force of 0.0889 eV/Å, so the barrier from this end point is underestimated.", "barrier_in_doubt": "The path is highest at an end point, so it has no barrier, to the accuracy of force_tolerance.", "neb_electronic_states": "The barrier may be based on energies from two different electronic states.", "lost_moment": "An atom or the cell lost its initial magnetic moment.", "gap_may_close": "The band gap may be spurious or overestimated because this calculation uses exact exchange with too few k-points."}, "run_times": ["a first look at one charge, with several r²SCAN relaxations side by side, in our DFT code (73 atoms): 395 s on 16 vCPUs (AMD EPYC).", "a stretch of the search, which is many r²SCAN relaxations and elastic bands, in our DFT code, 2 runs (73 atoms): 492 to 6,360 s each on 16 vCPUs (AMD EPYC).", "r²SCAN single point, in our DFT code, 2 runs (73 atoms): 28 to 34 s each on 16 vCPUs (AMD EPYC).", "a stretch of the search, which is many r²SCAN relaxations and elastic bands, in our DFT code (193 atoms): 5,833 s on 32 vCPUs (AMD EPYC).", "r²SCAN single point, at the higher cutoff and on the finer mesh, in our DFT code, 2 runs (193 atoms): 543 to 588 s each on 16 vCPUs (AMD EPYC).", "relaxations in r²SCAN and then in HSE06, in our DFT code (73 atoms): 143 s on 16 vCPUs (AMD EPYC).", "elastic bands in r²SCAN and then in HSE06, with their ends' relaxations, in our DFT code (73 atoms): 619 s on 16 vCPUs (AMD EPYC).", "HSE06 single point, in our DFT code (73 atoms): 130 s on 16 vCPUs (AMD EPYC).", "r²SCAN single points that test a closed shell against spin-polarised states, in our DFT code (193 atoms): 581 s on 32 vCPUs (AMD EPYC).", "r²SCAN and HSE06 single points that test a closed shell against spin-polarised states, in our DFT code, 2 runs (73 atoms): 738 to 814 s each on 16 vCPUs (AMD EPYC)."]}